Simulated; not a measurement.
{"formula": "FePS3", "space_group": "C2/m", "property": "relaxed structure and ground state", "method": {"name": "LAK", "program": "VASP 6.6.1", "in_general": "The crystal is relaxed with density functional theory in VASP, a plane-wave PAW code, using LAK, a meta-GGA functional, with spin. DFT starts from a learned potential's guess (PET-MAD or PET-OMat) where that lies near the starting structure, and from the starting structure too where the guess goes far. A few collinear magnetic orders are tried wherever a moment survives, and the relaxation keeps the starting symmetry unless such an order lowers it. All this is at 0 K, for perfectly ordered crystals, without zero-point energy, spin–orbit coupling, a Hubbard U or long-range dispersion forces. VASP gives the energies, forces and stresses, and our own optimiser moves the atoms and the cell, with the stress corrected for the finite cutoff."}, "caution": "Some of these results are doubtful; see the notes after them.", "structure": {"cell": {"a": 5.986, "b": 10.493, "c": 6.907, "beta": 106.89}, "sites": [["Fe", "4g", 0, 0.1754, 0], ["P", "4i", 0.4483, 0, 0.834], ["S", "4i", 0.2461, 0, 0.236], ["S", "8j", 0.2416, 0.3367, 0.2425]], "relaxed_in": "LAK", "starting_structure": "a measured one from the Crystallography Open Database", "before_relaxation": {"space_group": "C2/m", "cell": {"a": 5.934, "b": 10.28, "c": 6.772, "beta": 107.2}, "sites": [["Fe", "4g", 0, 0.1672, 0], ["P", "4i", 0.4429, 0, 0.8292], ["S", "4i", 0.2508, 0, 0.2474], ["S", "8j", 0.2481, 0.3341, 0.2479]]}}, "values": {"volume_Å3_per_atom": 20.76, "density_g_per_cm3": 2.93, "formation_energy_eV_per_atom": -0.429, "band_gap_eV": 0.98, "least_direct_gap_eV": 1.01, "magnetic_order": "antiferromagnetic", "net_spin_moment_μB_per_formula_unit": 0.0, "largest_atomic_spin_moment_μB": 3.53}, "measured": ["Measured at an unlisted temperature: a = 5.934 Å, b = 10.280 Å, c = 6.772 Å and β = 107.20° (Klingen et al., Zeitschrift für anorganische und allgemeine Chemie 401, 97, 1973; COD 1527654). The relaxed volume is 5.2% larger. In the measured cell, the relaxed fractional coordinates put every atom within 0.09 Å of its measured place."], "notes_on_the_results": {"notes": ["Relaxed FePS₃: space group C2/m, 10 atoms in the primitive cell, 20.76 Å³ per atom, 2.93 g/cm³", "Neighbours: Fe has 6 S (2 at 2.52, 2 at 2.59 and 2 at 2.61 Å) [FeS₆ octahedron, angles 84 to 97°]. P has 3 S (1 at 2.02 and 2 at 2.04 Å) and 1 P at 2.19 Å. S1 has 1 P at 2.02 Å and 2 Fe at 2.61 Å. S2 has 1 P at 2.04 Å and 2 Fe at 2.52 and 2.59 Å. The shortest Fe–Fe distance is 3.38 Å.", "The strongest bonds, judged by their lengths, form layers, and the shortest contact between those is P–S at 3.95 Å.", "DFT ends in this structure both from the starting structure and from a learned potential's guess.", "Formation energy: −0.429 eV per atom, from ferromagnetic bcc Fe (space group Im-3m), black P (space group Cmce; measured enthalpies usually start from red P or else from white P, which lies higher) and orthorhombic S₈ (space group Fddd).", "Magnetism: antiferromagnetic, with no net moment. Spins are opposed in half of the Fe–Fe pairs at 3.38 Å and in all at 3.68 Å. The moments within atomic spheres, whose radii are about 0.4 of each atom's shortest bond and so grow with it, are Fe ±3.53; S2 ±0.07 and 0.00 μB.", "This is the lowest state found from 15 collinear starts. On the structure to which parallel spins first relaxed, rougher runs with fewer k-points give the states these energies in meV per Fe, by the share of Fe–Fe pairs that are opposed: this order (half at 3.39 Å, all at 3.65 Å, all at 6.82 Å and half at 6.93 Å), −64; half at 3.39 Å, all at 3.65 Å, none at 6.82 Å and none at 6.93 Å, −59; half at 3.39 Å, all at 3.65 Å, none at 6.82 Å and all at 6.93 Å, −57; all at 3.39 Å, all at 3.65 Å, all at 6.82 Å and none at 6.93 Å, −56; parallel, 0. With each relaxed and with the full k-points, this state lies 11.3 meV per Fe below parallel spins. The list leaves out further states, from −56 up. In the list, the state at 0 is a metal.", "This order shifts atoms by up to 0.02 Å, which is averaged out in the structure above.", "The list's differences are far larger than the final runs', so its states probably have other fillings of the orbitals, and those differences aren't couplings of the spins.", "Band gap (LAK): 0.98 eV, indirect. The least direct gap is 1.01 eV. That is in the zone of the magnetic cell, which is 4 times as large as the crystal's primitive cell and folds its bands."]}, "run_times": {"this_calculation": ["VASP, LAK single point, 6 runs (10 atoms, light settings): from 2.7 min (108 k-points) to 8.2 min (108 k-points, spin-polarised) on 4 vCPUs (AMD EPYC), summing to 33 min.", "VASP, LAK single point, 23 runs (spin-polarised): from 4.2 min (10 atoms, 144 k-points, light settings) to 1.8 h (40 atoms, 3×3×3 k-mesh) on 16 vCPUs, summing to 9.1 h.", "The learned potential PET-OMat, finite-difference Hessian to precondition DFT's relaxation, 14 runs: from 9 s (10 atoms) to 13 s (40 atoms) on 4 vCPUs, summing to 2.5 min.", "VASP, LAK relaxation, 9 runs (spin-polarised): from 14 min (10 atoms, 3×3×3 k-mesh, 7 steps) to 4.0 h (20 atoms, 24 k-points, 10 steps) on 16 vCPUs, summing to 9.3 h.", "VASP, LAK relaxation, 8 runs (spin-polarised): from 35 min (20 atoms, 72 k-points, 4 steps) to 6.5 h (40 atoms, 16 k-points, 11 steps) on 32 vCPUs (AMD EPYC), summing to 25 h.", "VASP, LAK single point with band energies (40 atoms, 36 k-points, bands at 94 k-points, spin-polarised): 1.8 h on 32 vCPUs (Intel Xeon).", "Together these used 1146 vCPU-hours."]}}